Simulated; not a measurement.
{"formula": "ZnSnO3", "space_group": "R-3", "property": "core-level binding energy in X-ray photoemission", "of": {"line": "Sn 3d5/2"}, "method": {"name": "HSE06 without the valence electrons' spin–orbit coupling, with a core electron taken out of one atom in a supercell of 80 atoms, and the valence electrons relaxed (ΔSCF)", "program": "dft", "known_error": "In our tests without moments, this calculation in HSE06 put 15 measured lines of elements past Ti too low by 0.4 to 2.8 eV, so only differences between one element's crystals should be set against measurements."}, "notes": ["The hole leaves the supercell charged. The DFT code adds 0.50 eV for its periodic images, with the electrons' permittivity of 4.1 to 4.4 that it gives in r²SCAN.", "Counted from the valence band's top, an energy tells as much of that top as of the atom's charge, and a spectrum that is counted from the Fermi level would lie higher.", "The energies are the calculation's own, with no measured line to set their scale. In the supercell, the DFT code's search for a lower state of the electrons was off. Satellites, vibrations and surfaces are left out.", "The remaining notes are on the crystal's structure and ground state.", "A real form can lie above another if it is made at high pressure or temperature. DFT can also misrank two forms, as r²SCAN puts rutile above anatase, and hcp Co above bcc.", "The gap of an oxide of Zn, Cd, In or tetravalent Sn in r²SCAN is often half the real one."], "caution": "The crystal's structure or ground state is in some doubt; see the notes after the results.", "values": {"binding_energy_from_the_valence_band_top_eV": 480.86, "counted_from": "the valence band's top"}, "structure": {"cell": {"a": 5.3, "c": 14.058}, "sites": [["Zn", "6c", 0, 0, 0.1351], ["Sn", "6c", 0, 0, 0.3503], ["O", "18f", 0.0074, 0.3061, 0.2519]], "relaxed_in": "r²SCAN", "starting_structure": "a calculated one from the Materials Project"}, "ground_state": {"method": "r²SCAN", "program": "dft", "energy_above_hull_meV_per_atom": 55, "magnetic_order": "none"}, "notes_on_the_results": {"notes": ["The same calculation in plain r²SCAN gives 484.18 eV. Part of that difference is the core's own, and alike in all of the element's crystals.", "The remaining notes are on the crystal's structure and ground state.", "Another structure of this formula, one from the Materials Project in space group R3c, lies 23 meV per atom below the crystal."]}, "run_times": {"this_property": ["HSE06 single point (10 atoms, 72 k-points): 13 s on 16 vCPUs (AMD EPYC).", "r²SCAN DFPT permittivity and Born charges with their ground state (10 atoms, 196 k-points, further k-points of its own for the field's response): 27 s on 16 vCPUs (AMD EPYC).", "pydefect, image-charge correction: 2 s on 4 vCPUs (Intel Xeon).", "HSE06 ΔSCF core-level binding energy from a ground state and a spin-polarised core-hole run (80 atoms, 9 k-points): 43 min on 16 vCPUs (AMD EPYC).", "r²SCAN single point (10 atoms, 72 k-points): 11 s on 4 vCPUs (AMD EPYC).", "r²SCAN ΔSCF core-level binding energy from a ground state and a spin-polarised core-hole run (80 atoms, 9 k-points): 88 s on 16 vCPUs (AMD EPYC).", "Together these used 12 vCPU-hours."]}}